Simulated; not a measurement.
{"subject": "A step of wet etching: the Si–Si bond of SiH(OH)₂–SiH₃, attacked in water by HF with H₃O⁺, with 3 further water molecules", "context": "The cluster is a free molecule that stands for one site of silicon, with no lattice to hold it. The etchant is met in acidified HF. Clusters and etchants are crossed systematically, so this needn't be a workable etch, and one step's rate isn't a film's etch rate.", "cluster_smiles": "O[SiH:1](O)[SiH3:2]", "etchant_smiles": "[FH:3].[OH3+]", "numbered_atoms": "1 is the centre, 2 leaves it, and 3 or an atom like it attacks. Protons on N, O, S and halogens are free to move, so the names are of the starting forms.", "total_charge": 1, "method": {"search": "A learned potential (OrbMol-v2), with a correction for the solvent that we fitted to DFT, searched at random for the complexes, intermediates and saddles, with protons passing directly or by way of the other molecules. It kept only paths on which the named etchant breaks the named bond, though a water may bind the centre too, and which leave the cluster's other bonds whole. So an attack by another of the molecules, on another bond or on a capping group may be faster. Most of that search ran on a quicker network that we taught to copy the potential, which then refined the lowest. All structures are closed shells, so no path by way of radicals, or of the solid's own electrons and holes, was searched.", "structures_and_vibrations": "B3LYP-D4 in PySCF, in a C-PCM continuum of water with SMD's radii (but at least 2 Å for metals), then converged the lowest candidates, followed each saddle downhill to both its ends by relaxations in short steps, and gave the vibrations, by differences of its forces. Its basis is def2-SVP on H to F, and def2-TZVP on heavier atoms without the main groups' f functions, with diffuse functions on N, chalcogens and halogens. Every structure, vibration and energy here is from DFT or beyond. ", "energies": "Final energies are single points by PySCF, in the def2-TZVPD basis with density fitting, in SMD's continuum of water at 25 °C, with SMD18's radii for Br and I and at least 2 Å for each metal. Elements past Kr have def2's scalar-relativistic core potentials, and there is no other relativity, no spin–orbit coupling and no counterpoise correction. The second continuum is C-PCM, with 1.2 times the van der Waals radii (1.32 Å for H, and at least 2.4 Å for metals) and no surface tensions. The values in a vacuum are on the same structures. There most ions with two or more negative charges don't bind their last electrons, which only the basis holds in. CCSD(T) is a composite estimate of its basis limit in a vacuum, with ωB97M-V's solvation energy added: Hartree–Fock in quadruple zeta, MP2's correlation extrapolated from triple and quadruple zeta (both by PySCF), and Psi4's DLPNO-CCSD(T) less its local MP2 in triple zeta, with its normal cut-offs, but for a tight one on pairs and looser ones on triples. The bases are jun-cc-pV(n+d)Z for H, B to F and Al to Cl, cc-pwCVnZ for the d block, and aug-cc-pwCVnZ less its highest diffuse shell for the heavier p block, with core potentials from Cu on. The d block's outer cores and the heavier p block's d shells are correlated, and other cores are frozen. On 14 small reactions of ours, the local approximation was 0.014 eV (0.6% of their mean size) from canonical CCSD(T) on average, and at most 0.04 eV (3%), and bound every complex a little too weakly.", "charges_and_bond_orders": "Charges, Wiberg's bond orders (both in intrinsic atomic orbitals) and frontier levels are ωB97M-V's in SMD. Atoms are numbered by their lines in that point's own structure, and angles are in degrees.", "free_energies": "A free energy adds to each method's energy the zero-point and thermal terms of a rigid rotor and harmonic oscillator, with Grimme's free-rotor entropy for soft modes, at 1 mol/L. Each state is the lowest arrangement that was found for it, with no symmetry number or entropy of conformers, so values are for one bond. Changes of conformer and of hydrogen bonds, the moves of protons away from an intermediate's centre or within the reactants' and products' complexes, and a metal's uptake of water are all taken to be fast.", "barriers_and_rates": "The barrier is the largest rise in free energy along the path, from the separate reactants, their complex, or any intermediate that is reached before that rise's top. B3LYP-D4, with estimated thermal terms, judges which minima off the path are so reached. But where such a minimum seemed deep enough to raise the barrier, and its way in lay within about 30 kJ/mol of that top, ωB97M-V at 25 °C settles it for all methods. Every method's barrier is along the path that is lowest by ωB97M-V, which needn't be its own lowest. Rates are Eyring's, with no tunnelling or recrossing. The continuum is that of pure water at 25 °C at every temperature, which is a rough stand-in for a hot or concentrated bath, and its own entropy is counted in the energy. Bringing molecules together costs a gas's entropy here, so a barrier from the separate reactants probably grows too fast with temperature, by roughly 15 kJ/mol in 100 K, and these rates give no reliable activation energy."}, "known_errors": "These calculations missed their check against measurements, in every method. On 31 measured rates of molecules in water, ωB97M-V's barriers are 13 kJ/mol (17%) off on average, which is over a hundredfold in rate. It orders 49 of 53 clearly different pairs of molecules' rates rightly, but its differences are about as far off as the measured ones are large. Against 19 etch rates of Si, Ge and their compounds, each taken as one site's barrier, it's 27 kJ/mol (30%) off, and orders only 16 of 21 clear pairs rightly, so it doesn't predict selectivities. Its 22 activation energies are 30 kJ/mol (51%) too low on average. No molecule tested an oxidation, fluoride's attack on Si, or any bond of Si or Ge but Si–O, and nothing tested HfO₂, ZrO₂, a low-k film or any III–V compound but AlN. For Si–Si and Si–H bonds, ωB97M-V's barriers are 4 kJ/mol (5%) off on average against five etch rates of silicon, in baths with no oxidant. In our own tests, three new searches in place of the one, with an earlier and less thorough way of following them up, moved 102 barriers by 4 kJ/mol (6%) on average, 13 of them by over 10, and by at most 26. Converging and vibrating the structures again in a triple-zeta basis on every atom moved 21 smaller cases' barriers by 1.2 kJ/mol (1.4%) on average, and by at most 4. The forces leave out the grid's response. Adding it, on a finer grid, moved 34 structures' free energies by 0.3 kJ/mol on average (0.4% of a typical barrier), and by at most 3.", "separate_reactants": {"about": "The zero of every level is the cluster alone at 1 mol/L, and the etchant together with its waters at 1 mol/L, each in the continuum. That leaves out the coming together of HF and H₃O⁺ from a dilute bath, whose free energy is +21 kJ/mol by ωB97M-V at 1 mol/L, from three waters round each.", "cluster": {"centre": "Si2", "centre's_charge": 1.24, "centre's_neighbours": [{"atoms": "Si2–Si4", "group": "SiH₃, which leaves", "length_ang": 2.342, "bond_order": 0.96, "charge": 0.35}, {"atoms": "Si2–O1", "group": "OH", "length_ang": 1.658, "bond_order": 0.75, "charge": -0.92, "hydrogen_bonds_accepted": 0, "angle_from_the_leaving_atom": 106}, {"atoms": "Si2–O3", "group": "OH", "length_ang": 1.658, "bond_order": 0.75, "charge": -0.92, "hydrogen_bonds_accepted": 0, "angle_from_the_leaving_atom": 106}, {"atoms": "Si2–H6", "group": "H", "length_ang": 1.486, "bond_order": 0.87, "charge": -0.21, "angle_from_the_leaving_atom": 115}], "highest_filled_eV": -10.141, "lowest_empty_eV": 0.832}, "etchant_with_its_waters": {"molecules": "HF + H₃O⁺ + 3 H₂O", "highest_filled_eV": -12.274, "imaginary_modes_counted_as_real_per_cm": ["30i"]}}, "mechanism": "associative: the centre takes a new group, and the bond breaks afterwards", "lowest_path_found": [{"point": "the reactants' complex", "molecules": "Si₂H₆O₂ + HF + H₃O⁺ + 3 H₂O", "free_energy_at_25_C_kJ_per_mol": {"ωB97M-V": 16.9, "PBE0-D3(BJ)": 11.3, "r²SCAN-D4": 13.8, "LC-ωPBE-D3(BJ)": 16.8, "CCSD(T)": 17.4, "ωB97M-V in C-PCM": 15.5}, "energy_without_thermal_terms_by_ωB97M-V_kJ_per_mol": -43.0, "centre": "Si2", "centre's_charge": 1.21, "centre's_neighbours": [{"atoms": "Si2–Si4", "group": "SiH₃, which leaves", "length_ang": 2.347, "bond_order": 0.95, "charge": 0.34}, {"atoms": "Si2–O1", "group": "OH", "length_ang": 1.669, "bond_order": 0.73, "charge": -0.88, "hydrogen_bonds_accepted": 1, "angle_from_the_leaving_atom": 105}, {"atoms": "Si2–O3", "group": "OH", "length_ang": 1.66, "bond_order": 0.75, "charge": -0.88, "hydrogen_bonds_accepted": 1, "angle_from_the_leaving_atom": 111}, {"atoms": "Si2–H11", "group": "H", "length_ang": 1.48, "bond_order": 0.89, "charge": -0.17, "angle_from_the_leaving_atom": 116}]}, {"point": "saddle 1", "what": "Between the two ends of its descents, Si2–F5 forms, H16 moves from F5 to O8 and H23 moves from O8 to O9.", "unstable_mode_per_cm": "413i", "that_mode_mostly_changes": ["O8–H23", "O9–H23"], "free_energy_at_25_C_kJ_per_mol": {"ωB97M-V": 65.6, "PBE0-D3(BJ)": 66.9, "r²SCAN-D4": 59.4, "LC-ωPBE-D3(BJ)": 69.5}, "energy_without_thermal_terms_by_ωB97M-V_kJ_per_mol": -3.3, "centre": "Si2", "centre's_charge": 1.25, "centre's_neighbours": [{"atoms": "Si2–Si4", "group": "SiH₃, which leaves", "length_ang": 2.352, "bond_order": 0.92, "charge": 0.29}, {"atoms": "Si2–O1", "group": "OH", "length_ang": 1.726, "bond_order": 0.64, "charge": -0.95, "hydrogen_bonds_accepted": 0, "angle_from_the_leaving_atom": 101}, {"atoms": "Si2–O3", "group": "OH", "length_ang": 1.723, "bond_order": 0.62, "charge": -0.83, "hydrogen_bonds_accepted": 1, "angle_from_the_leaving_atom": 113}, {"atoms": "Si2–F5", "group": "F", "length_ang": 1.98, "bond_order": 0.29, "charge": -0.62, "hydrogen_bonds_accepted": 2, "angle_from_the_leaving_atom": 83}, {"atoms": "Si2–H11", "group": "H", "length_ang": 1.477, "bond_order": 0.87, "charge": -0.2, "angle_from_the_leaving_atom": 126}], "other_changing_bonds": [{"atoms": "F5–H16", "length_ang": 1.613, "bond_order": 0.12}, {"atoms": "O8–H23", "length_ang": 1.238, "bond_order": 0.39}, {"atoms": "O9–H23", "length_ang": 1.185, "bond_order": 0.44}]}, {"point": "intermediate 1", "what": "an adduct", "molecules": "Si₂H₆O₂F⁻ + 2 H₃O⁺ + 2 H₂O", "free_energy_at_25_C_kJ_per_mol": {"ωB97M-V": 51.8, "PBE0-D3(BJ)": 50.9, "r²SCAN-D4": 43.3, "LC-ωPBE-D3(BJ)": 56.9, "CCSD(T)": 55.6, "ωB97M-V in C-PCM": 56.3}, "energy_without_thermal_terms_by_ωB97M-V_kJ_per_mol": -18.5, "centre": "Si2", "centre's_charge": 1.3, "centre's_neighbours": [{"atoms": "Si2–Si4", "group": "SiH₃, which leaves", "length_ang": 2.359, "bond_order": 0.9, "charge": 0.29}, {"atoms": "Si2–O1", "group": "OH", "length_ang": 1.72, "bond_order": 0.63, "charge": -0.82, "hydrogen_bonds_accepted": 1, "angle_from_the_leaving_atom": 121}, {"atoms": "Si2–O3", "group": "OH", "length_ang": 1.728, "bond_order": 0.62, "charge": -0.82, "hydrogen_bonds_accepted": 1, "angle_from_the_leaving_atom": 120}, {"atoms": "Si2–F5", "group": "F", "length_ang": 1.758, "bond_order": 0.41, "charge": -0.63, "hydrogen_bonds_accepted": 1, "angle_from_the_leaving_atom": 92}, {"atoms": "Si2–H11", "group": "H", "length_ang": 1.535, "bond_order": 0.77, "charge": -0.3, "angle_from_the_leaving_atom": 93}]}, {"point": "saddle 2", "what": "Between the two ends of its descents, Si2–Si4 breaks.", "unstable_mode_per_cm": "127i", "that_mode_mostly_changes": ["Si2–Si4"], "free_energy_at_25_C_kJ_per_mol": {"ωB97M-V": 97.4, "PBE0-D3(BJ)": 102.1, "r²SCAN-D4": 99.8, "LC-ωPBE-D3(BJ)": 120.5, "CCSD(T)": 106.3, "ωB97M-V in C-PCM": 124.1}, "energy_without_thermal_terms_by_ωB97M-V_kJ_per_mol": 24.5, "centre": "Si2", "centre's_charge": 1.66, "centre's_neighbours": [{"atoms": "Si2–Si4", "group": "SiH₃, which leaves", "length_ang": 3.244, "bond_order": 0.23, "charge": -0.28}, {"atoms": "Si2–O1", "group": "OH", "length_ang": 1.662, "bond_order": 0.7, "charge": -0.86, "hydrogen_bonds_accepted": 1, "angle_from_the_leaving_atom": 81}, {"atoms": "Si2–O3", "group": "OH", "length_ang": 1.662, "bond_order": 0.7, "charge": -0.86, "hydrogen_bonds_accepted": 1, "angle_from_the_leaving_atom": 81}, {"atoms": "Si2–F5", "group": "F", "length_ang": 1.628, "bond_order": 0.59, "charge": -0.6, "hydrogen_bonds_accepted": 0, "angle_from_the_leaving_atom": 178}, {"atoms": "Si2–H11", "group": "H", "length_ang": 1.463, "bond_order": 0.85, "charge": -0.19, "angle_from_the_leaving_atom": 77}]}, {"point": "intermediate 2", "what": "an intermediate with the bond broken and a new group on the centre", "molecules": "SiH₃O₂F + SiH₃⁻ + 2 H₃O⁺ + 2 H₂O", "free_energy_at_25_C_kJ_per_mol": {"ωB97M-V": 76.7, "PBE0-D3(BJ)": 77.7, "r²SCAN-D4": 69.9, "LC-ωPBE-D3(BJ)": 98.2, "CCSD(T)": 83.0, "ωB97M-V in C-PCM": 97.9}, "energy_without_thermal_terms_by_ωB97M-V_kJ_per_mol": 10.2, "centre": "Si2", "centre's_charge": 1.76, "centre's_neighbours": [{"atoms": "Si2–Si4", "group": "SiH₃, which leaves", "length_ang": 4.124, "bond_order": 0, "charge": -0.21}, {"atoms": "Si2–O1", "group": "OH", "length_ang": 1.647, "bond_order": 0.72, "charge": -0.87, "hydrogen_bonds_accepted": 1, "angle_from_the_leaving_atom": 90}, {"atoms": "Si2–O3", "group": "OH", "length_ang": 1.624, "bond_order": 0.77, "charge": -0.89, "hydrogen_bonds_accepted": 1, "angle_from_the_leaving_atom": 46}, {"atoms": "Si2–F5", "group": "F", "length_ang": 1.611, "bond_order": 0.63, "charge": -0.58, "hydrogen_bonds_accepted": 0, "angle_from_the_leaving_atom": 151}, {"atoms": "Si2–H11", "group": "H", "length_ang": 1.464, "bond_order": 0.86, "charge": -0.2, "angle_from_the_leaving_atom": 85}]}, {"point": "saddle 3", "what": "Between the two ends of its descents, H16 moves from O8 to Si4, H22 moves from O7 to O8 and H25 moves from O9 to O6.", "unstable_mode_per_cm": "477i", "that_mode_mostly_changes": ["O7–H22", "O8–H22"], "free_energy_at_25_C_kJ_per_mol": {"ωB97M-V": 72.9, "PBE0-D3(BJ)": 68.8, "r²SCAN-D4": 59.4, "LC-ωPBE-D3(BJ)": 88.3, "CCSD(T)": 79.8, "ωB97M-V in C-PCM": 82.5}, "energy_without_thermal_terms_by_ωB97M-V_kJ_per_mol": 24.9, "note": "By ωB97M-V, with the thermal terms, it lies under a neighbouring minimum, and so is no barrier from that side.", "centre": "Si2", "centre's_charge": 1.77, "centre's_neighbours": [{"atoms": "Si2–Si4", "group": "SiH₃, which leaves", "length_ang": 4.159, "bond_order": 0, "charge": -0.18}, {"atoms": "Si2–O1", "group": "OH", "length_ang": 1.629, "bond_order": 0.75, "charge": -0.87, "hydrogen_bonds_accepted": 1, "angle_from_the_leaving_atom": 46}, {"atoms": "Si2–O3", "group": "OH", "length_ang": 1.638, "bond_order": 0.74, "charge": -0.88, "hydrogen_bonds_accepted": 1, "angle_from_the_leaving_atom": 92}, {"atoms": "Si2–F5", "group": "F", "length_ang": 1.609, "bond_order": 0.63, "charge": -0.58, "hydrogen_bonds_accepted": 0, "angle_from_the_leaving_atom": 149}, {"atoms": "Si2–H11", "group": "H", "length_ang": 1.464, "bond_order": 0.85, "charge": -0.2, "angle_from_the_leaving_atom": 83}], "other_changing_bonds": [{"atoms": "Si4–H16", "length_ang": 2.193, "bond_order": 0.24}, {"atoms": "O6–H25", "length_ang": 1.392, "bond_order": 0.27}, {"atoms": "O7–H22", "length_ang": 1.245, "bond_order": 0.38}, {"atoms": "O8–H16", "length_ang": 1.05, "bond_order": 0.62}, {"atoms": "O8–H22", "length_ang": 1.176, "bond_order": 0.45}, {"atoms": "O9–H25", "length_ang": 1.081, "bond_order": 0.56}]}, {"point": "the products' complex", "molecules": "SiH₃O₂F + SiH₄ + H₃O⁺ + 3 H₂O", "free_energy_at_25_C_kJ_per_mol": {"ωB97M-V": -116.8, "PBE0-D3(BJ)": -92.7, "r²SCAN-D4": -107.1, "LC-ωPBE-D3(BJ)": -97.5, "CCSD(T)": -116.4, "ωB97M-V in C-PCM": -115.7}, "energy_without_thermal_terms_by_ωB97M-V_kJ_per_mol": -176.6, "centre": "Si2", "centre's_charge": 1.74, "centre's_neighbours": [{"atoms": "Si2–Si4", "group": "SiH₄, which leaves", "length_ang": 4.255, "bond_order": 0, "charge": 0.57}, {"atoms": "Si2–O1", "group": "OH", "length_ang": 1.635, "bond_order": 0.76, "charge": -0.9, "hydrogen_bonds_accepted": 1}, {"atoms": "Si2–O3", "group": "OH", "length_ang": 1.617, "bond_order": 0.82, "charge": -0.92, "hydrogen_bonds_accepted": 0}, {"atoms": "Si2–F5", "group": "F", "length_ang": 1.618, "bond_order": 0.61, "charge": -0.59, "hydrogen_bonds_accepted": 0}, {"atoms": "Si2–H11", "group": "H", "length_ang": 1.465, "bond_order": 0.85, "charge": -0.21}]}], "barrier": {"at_25_C_kJ_per_mol": {"ωB97M-V": 97.4, "PBE0-D3(BJ)": 102.1, "r²SCAN-D4": 99.8, "LC-ωPBE-D3(BJ)": 120.5, "CCSD(T)": 106.3, "ωB97M-V in C-PCM": 124.1}, "range_over_the_methods_kJ_per_mol": 26.7, "that_range_as_percent_of_ωB97M-V's_barrier": 27, "by_ωB97M-V_it_runs": "from the separate reactants to saddle 2", "its_parts_by_ωB97M-V_kJ_per_mol": {"energy_in_a_vacuum": 119.8, "the_continuum": -95.3, "zero_point_energy": 20.2, "thermal_enthalpy": -0.7, "minus_T_times_entropy": 53.4}, "the_same_rise_by_the_structures'_B3LYP-D4_kJ_per_mol": 112.2}, "rates": [{"celsius": 25, "barrier_by_ωB97M-V_kJ_per_mol": 97.4, "log10_of_the_rate_per_second_with_1_mol_per_L_of_etchant_with_its_parts_together": {"ωB97M-V": -4.3, "PBE0-D3(BJ)": -5.1, "r²SCAN-D4": -4.7, "LC-ωPBE-D3(BJ)": -8.3, "CCSD(T)": -5.8, "ωB97M-V in C-PCM": -9.0}}, {"celsius": 80, "barrier_by_ωB97M-V_kJ_per_mol": 107.8, "log10_of_the_rate_per_second_with_1_mol_per_L_of_etchant_with_its_parts_together": {"ωB97M-V": -3.1, "PBE0-D3(BJ)": -3.8, "r²SCAN-D4": -3.4, "LC-ωPBE-D3(BJ)": -6.5, "CCSD(T)": -4.4, "ωB97M-V in C-PCM": -7.0}}], "another_path": {"mechanism": "associative: the centre takes a new group, and the bond breaks afterwards", "points": ["the reactants' complex", "saddle 1", "intermediate 1", {"point": "saddle 4", "what": "Between the two ends of its descents, Si2–Si4 breaks, H12 moves from O6 to O3 and H19 moves from O3 to Si4.", "unstable_mode_per_cm": "148i", "that_mode_mostly_changes": ["Si2–Si4"], "free_energy_at_25_C_kJ_per_mol": {"ωB97M-V": 98.5, "PBE0-D3(BJ)": 102.3, "r²SCAN-D4": 101.4, "LC-ωPBE-D3(BJ)": 122.1, "CCSD(T)": 108.2, "ωB97M-V in C-PCM": 122.5}, "energy_without_thermal_terms_by_ωB97M-V_kJ_per_mol": 22.1, "centre": "Si2", "centre's_charge": 1.64, "centre's_neighbours": [{"atoms": "Si2–Si4", "group": "SiH₃, which leaves", "length_ang": 3.143, "bond_order": 0.28, "charge": -0.22}, {"atoms": "Si2–O1", "group": "OH", "length_ang": 1.666, "bond_order": 0.7, "charge": -0.85, "hydrogen_bonds_accepted": 1, "angle_from_the_leaving_atom": 76}, {"atoms": "Si2–O3", "group": "OH", "length_ang": 1.666, "bond_order": 0.7, "charge": -0.86, "hydrogen_bonds_accepted": 1, "angle_from_the_leaving_atom": 80}, {"atoms": "Si2–F5", "group": "F", "length_ang": 1.634, "bond_order": 0.58, "charge": -0.61, "hydrogen_bonds_accepted": 0, "angle_from_the_leaving_atom": 169}, {"atoms": "Si2–H11", "group": "H", "length_ang": 1.462, "bond_order": 0.86, "charge": -0.19, "angle_from_the_leaving_atom": 87}]}, "the products' complex"], "barrier_at_25_C_kJ_per_mol": {"ωB97M-V": 98.5, "PBE0-D3(BJ)": 102.3, "r²SCAN-D4": 101.4, "LC-ωPBE-D3(BJ)": 122.1, "CCSD(T)": 108.2, "ωB97M-V in C-PCM": 122.5}}, "other_minima": [{"point": "intermediate 3", "what": "an adduct", "molecules": "Si₂H₇O₂F + H₃O⁺ + 3 H₂O", "free_energy_at_25_C_kJ_per_mol": {"ωB97M-V": 6.1, "PBE0-D3(BJ)": 12.3, "r²SCAN-D4": 11.8, "LC-ωPBE-D3(BJ)": 13.0, "CCSD(T)": 8.1, "ωB97M-V in C-PCM": 6.3}, "energy_without_thermal_terms_by_ωB97M-V_kJ_per_mol": -65.4, "centre": "Si2", "centre's_charge": 1.26, "centre's_neighbours": [{"atoms": "Si2–Si4", "group": "SiH₃, which leaves", "length_ang": 2.349, "bond_order": 0.93, "charge": 0.32}, {"atoms": "Si2–O1", "group": "OH", "length_ang": 1.698, "bond_order": 0.67, "charge": -0.85, "hydrogen_bonds_accepted": 1, "angle_from_the_leaving_atom": 118}, {"atoms": "Si2–O3", "group": "OH₂", "length_ang": 2.057, "bond_order": 0.32, "charge": -0.72, "hydrogen_bonds_accepted": 0, "angle_from_the_leaving_atom": 85}, {"atoms": "Si2–F5", "group": "F", "length_ang": 1.699, "bond_order": 0.51, "charge": -0.65, "hydrogen_bonds_accepted": 0, "angle_from_the_leaving_atom": 97}, {"atoms": "Si2–H11", "group": "H", "length_ang": 1.477, "bond_order": 0.87, "charge": -0.2, "angle_from_the_leaving_atom": 123}]}], "net_reaction": {"about": "That bond's reaction with the neutral reagent, between separate molecules in the continuum with no explicit water, each at 1 mol/L but for water, which is pure. Against eight measured equilibria, ωB97M-V's net reactions are 28 kJ/mol (109%) too favourable for the four in which HF replaces a borate's OH, and 6 (47%) off on average for the rest. Against the NBS tables (Wagman et al., J. Phys. Chem. Ref. Data 11, Suppl. 2, 1982), ωB97M-V in SMD hydrates a lone HF 14 kJ/mol (43%) too weakly, and a water 4 kJ/mol (16%) too strongly, which by itself makes the side with HF too high.", "smiles": "F + O[SiH](O)[SiH3] >> O[SiH](O)F + [SiH4]", "free_energy_at_25_C_kJ_per_mol": {"ωB97M-V": -168.2, "PBE0-D3(BJ)": -146.7, "r²SCAN-D4": -164.7, "LC-ωPBE-D3(BJ)": -153.0, "CCSD(T)": -164.0, "ωB97M-V in C-PCM": -169.7}, "energy_without_thermal_terms_by_ωB97M-V_kJ_per_mol": -161.4}, "other_saddles_or_held_points": {"about": "These are the structures' own B3LYP-D4 energies, with no thermal terms, above the reactants' complex. None is on the paths above.", "list": [{"between": ["the reactants' complex", "intermediate 3"], "is_a_saddle": true, "energy_kJ_per_mol": 39.1, "changing_bonds_ang": ["Si–F 2.24", "O–H 1.46", "F–H 1.24", "O–H 1.05", "O–H 1.54", "O–H 1.03", "O–H 1.13"]}, {"between": ["the reactants' complex", "an adduct"], "is_a_saddle": true, "energy_kJ_per_mol": 64.5, "changing_bonds_ang": ["Si–O 2.28"]}, {"between": ["the products' complex", "intermediate 3"], "is_a_saddle": true, "energy_kJ_per_mol": 101.6, "changing_bonds_ang": ["O–H 1.53", "Si–Si 2.93", "Si–H 2.42", "O–H 1.03"]}]}, "starts_in_the_search": 7945, "series": ["Si–SiH₃, with H or OH on the centre, in which what changes is the number of OH groups on the centre", "SiH(OH)₂–SiH₃ with each etchant"], "structures_ang": {"the separate cluster": ["O -0.580 -1.739 -0.447", "Si -0.658 -0.163 0.062", "O -0.784 -0.036 1.710", "Si 1.394 0.815 -0.506", "H -1.400 -2.255 -0.507", "H -1.851 0.473 -0.554", "H -1.647 -0.178 2.130", "H 1.439 2.221 -0.027", "H 2.509 0.057 0.121", "H 1.578 0.806 -1.981"], "the reactants' complex": ["O -0.025 2.076 0.340", "Si -1.337 1.411 -0.448", "O -0.889 0.090 -1.347", "Si -2.837 0.798 1.250", "F 2.977 -0.786 -1.270", "O -0.629 -2.268 -0.003", "O 1.254 0.543 2.217", "O 1.360 -0.001 -2.818", "O 1.730 -1.519 0.857", "H 0.613 2.603 -0.169", "H -1.836 2.395 -1.435", "H 0.496 0.082 -2.328", "H -3.177 1.976 2.089", "H -2.214 -0.246 2.104", "H -4.082 0.250 0.651", "H 2.056 0.977 2.549", "H -0.835 -0.790 -0.893", "H -1.285 -2.404 0.702", "H -0.647 -3.080 -0.537", "H 0.838 1.183 1.589", "H 1.561 -0.659 1.434", "H 1.575 0.889 -3.143", "H 2.266 -0.413 -1.974", "H 2.238 -1.244 0.034", "H 0.829 -1.861 0.550"], "saddle 1": ["O -3.540 -0.819 -0.591", "Si -2.072 0.034 -0.279", "O -1.532 0.135 -1.912", "Si -0.900 -1.562 0.990", "F -0.487 1.160 0.096", "O 1.916 0.871 -0.887", "O 0.750 -0.522 -2.681", "O 0.692 1.657 2.351", "O 2.725 0.557 1.641", "H -3.460 -1.751 -0.845", "H -2.783 1.214 0.253", "H -2.195 -0.196 -2.541", "H -0.813 -1.148 2.419", "H 0.496 -1.726 0.498", "H -1.546 -2.905 0.961", "H 0.107 1.521 1.551", "H 2.293 1.686 -1.258", "H 1.361 -0.030 -2.017", "H 1.014 1.114 -0.539", "H -0.237 -0.277 -2.373", "H 0.881 -1.480 -2.559", "H 0.256 1.213 3.097", "H 1.741 1.066 2.062", "H 2.745 -0.378 1.913", "H 2.589 0.567 0.649"], "intermediate 1": ["O 0.522 1.714 -0.700", "Si 0.482 1.320 0.973", "O -1.025 0.844 1.672", "Si 2.465 1.216 2.246", "F 0.666 -0.353 0.464", "O -1.048 -1.295 -2.927", "O 0.871 0.320 -2.729", "O -2.453 -1.148 1.348", "O -0.941 -2.276 -0.374", "H 0.393 2.653 -0.900", "H 0.220 2.785 1.350", "H -1.524 1.580 2.058", "H 3.230 -0.064 2.252", "H 3.401 2.284 1.781", "H 2.150 1.543 3.669", "H -0.199 -1.681 -0.109", "H -1.082 -1.780 -2.066", "H 0.088 -0.373 -2.827", "H -0.898 -1.970 -3.608", "H 1.703 -0.177 -2.636", "H 0.731 0.895 -1.848", "H -1.844 -0.274 1.498", "H -3.305 -0.869 0.966", "H -1.960 -1.710 0.643", "H -0.645 -3.184 -0.200"], "saddle 2": ["O -1.798 -0.603 0.161", "Si -1.824 1.032 -0.135", "O -0.375 1.828 -0.297", "Si -0.923 1.099 2.980", "F -2.234 0.976 -1.709", "O 1.761 0.715 -1.297", "O 1.695 -0.809 0.839", "O 0.095 -2.157 -0.735", "O 0.905 -1.088 -2.991", "H -1.652 -0.787 1.108", "H -2.907 1.782 0.501", "H 0.926 1.233 -1.052", "H -1.005 2.535 3.470", "H -2.071 0.518 3.790", "H 0.227 0.627 3.860", "H 0.374 -1.851 -1.659", "H 1.496 0.075 -2.036", "H 1.920 0.144 -0.478", "H 0.005 2.020 0.583", "H 2.451 -1.160 1.338", "H 1.123 -0.347 1.485", "H 0.791 -1.790 -0.097", "H -0.735 -1.628 -0.495", "H 0.202 -0.797 -3.597", "H 1.551 -1.568 -3.538"], "intermediate 2": ["O -2.121 -0.723 -0.326", "Si -2.120 0.917 -0.479", "O -0.647 1.451 -0.051", "Si -0.103 1.234 3.105", "F -2.279 1.282 -2.040", "O 1.619 0.852 -1.174", "O 1.697 -0.665 0.937", "O 0.120 -2.074 -0.553", "O 0.983 -1.074 -2.836", "H -2.944 -1.235 -0.405", "H -3.241 1.527 0.238", "H 0.716 1.201 -0.864", "H 0.237 2.613 3.636", "H -1.513 1.095 3.646", "H 0.632 0.391 4.130", "H 0.442 -1.817 -1.474", "H 1.427 0.190 -1.914", "H 1.903 0.288 -0.383", "H -0.355 1.316 0.948", "H 2.423 -1.037 1.465", "H 1.152 -0.092 1.548", "H 0.756 -1.614 0.102", "H -0.776 -1.624 -0.442", "H 0.292 -0.880 -3.493", "H 1.698 -1.520 -3.323"], "saddle 3": ["O -1.225 0.215 -0.681", "Si -1.146 1.423 -1.771", "O 0.400 1.964 -1.796", "Si -1.195 1.258 2.385", "F -1.486 0.720 -3.178", "O 0.664 -2.995 0.528", "O 2.422 0.679 -0.552", "O 1.372 -0.405 1.341", "O -1.209 -2.367 -0.956", "H -1.043 0.416 0.300", "H -2.110 2.505 -1.568", "H 0.648 2.773 -2.275", "H -1.807 2.549 1.881", "H -2.408 0.621 3.029", "H -0.476 1.771 3.614", "H 0.485 0.105 1.577", "H -1.026 -2.613 -1.881", "H 1.407 -3.405 0.054", "H 1.003 -2.134 0.866", "H 2.790 0.011 -1.154", "H 1.719 1.163 -1.061", "H 1.891 0.120 0.426", "H 1.952 -0.340 2.122", "H -1.247 -1.354 -0.908", "H -0.376 -2.679 -0.343"], "the products' complex": ["O -0.947 0.438 1.932", "Si -1.469 1.161 0.562", "O -0.303 1.428 -0.525", "Si -1.564 0.741 -3.671", "F -2.562 0.115 -0.011", "O 1.430 -0.535 -1.286", "O 1.831 -1.445 1.127", "O -0.467 -2.304 1.771", "O 1.688 0.727 2.600", "H -0.031 0.631 2.255", "H -2.173 2.423 0.800", "H 0.329 0.722 -0.812", "H -2.559 1.558 -2.936", "H -2.079 0.458 -5.035", "H -1.341 -0.541 -2.961", "H -0.850 -1.417 1.960", "H 1.958 0.646 3.530", "H 2.217 -0.224 -1.764", "H -0.285 1.483 -3.780", "H 1.729 -1.132 0.168", "H 1.895 -0.612 1.694", "H 0.927 -1.883 1.394", "H -0.504 -2.794 2.608", "H 2.136 1.522 2.266", "H 0.995 -1.166 -1.885"], "saddle 4": ["O -1.899 -0.443 0.190", "Si -1.887 1.166 -0.240", "O -0.427 1.951 -0.413", "Si -0.923 1.153 2.752", "F -2.177 0.948 -1.833", "O 1.723 0.741 -1.246", "O 1.816 -0.730 0.918", "O 0.039 -2.059 -0.477", "O 0.840 -1.173 -2.814", "H -1.962 -0.614 1.149", "H -3.027 1.959 0.218", "H 0.890 1.278 -1.027", "H -1.074 1.843 4.093", "H -1.618 -0.166 3.095", "H 0.509 0.637 2.931", "H 0.315 -1.833 -1.423", "H 1.449 0.063 -1.944", "H 1.902 0.210 -0.402", "H -0.117 2.255 0.464", "H 2.633 -1.133 1.257", "H 1.401 -0.265 1.676", "H 0.762 -1.674 0.120", "H -0.780 -1.494 -0.277", "H 0.134 -0.923 -3.435", "H 1.478 -1.696 -3.330"], "intermediate 3": ["O 1.407 0.236 -1.025", "Si 2.029 -0.336 0.447", "O 0.064 -0.615 0.987", "Si 2.121 1.149 2.265", "F 3.652 -0.180 -0.028", "O -1.103 -2.625 -0.496", "O -0.665 -0.700 -2.239", "O -2.511 0.962 -1.776", "O -1.631 1.494 0.760", "H 0.166 -0.305 -1.793", "H 2.071 -1.803 0.609", "H -0.569 0.148 0.907", "H 3.370 1.956 2.263", "H 2.068 0.385 3.542", "H 0.963 2.084 2.250", "H 2.088 0.531 -1.651", "H -0.373 -1.387 0.550", "H -2.019 -2.882 -0.299", "H -0.615 -3.457 -0.605", "H -0.897 -1.505 -1.682", "H -1.433 -0.007 -2.100", "H -2.269 1.276 -0.870", "H -2.487 1.747 -2.346", "H -2.309 1.526 1.455", "H -1.116 2.309 0.874"]}, "run_times": ["search by a learned potential (OrbMol-v2) plus a model of solvation (25 atoms): 751 s on 32 vCPUs (Intel Xeon).", "convergence of saddles, with the descents to their ends, by B3LYP-D4 in C-PCM water, in PySCF, 11 runs (25 atoms): 91 to 1,287 s each on 8 vCPUs (AMD EPYC, Intel Xeon).", "relaxation of the lowest candidates by B3LYP-D4 in C-PCM water, in PySCF, 6 runs (25 atoms): 51 to 554 s each on 8 vCPUs (AMD EPYC, Intel Xeon).", "vibrations by B3LYP-D4 in C-PCM water, in PySCF, 9 runs (25 atoms): 441 to 804 s each on 16 vCPUs (AMD EPYC, Intel Xeon).", "def2-TZVPD single points in PySCF, in four functionals in SMD water, and in ωB97M-V also in C-PCM and a vacuum, 15 runs (2 to 25 atoms): 11 to 911 s each on 4 vCPUs (AMD EPYC, Intel Xeon).", "search by a learned potential (OrbMol-v2) plus a model of solvation, 4 runs (2 to 10 atoms): 11 to 215 s each on 4 vCPUs (AMD EPYC).", "relaxation of the lowest candidates by B3LYP-D4 in C-PCM water, in PySCF, 5 runs (2 to 15 atoms): 12 to 165 s each on 4 vCPUs (AMD EPYC, Intel Xeon).", "vibrations by B3LYP-D4 in C-PCM water, in PySCF, 5 runs (2 to 15 atoms): 7 to 311 s each on 4 vCPUs (AMD EPYC).", "search by a learned potential (OrbMol-v2) plus a model of solvation (15 atoms): 392 s on 16 vCPUs (AMD EPYC)."]}